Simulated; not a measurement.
{"series": "Permittivity and gap: rutile TiO₂ with 2 Y for Ti and 1 O vacancy in 8 formula units, in the lowest arrangement found, as a (101) film clamped to the lattice of an electrode", "what_changes": "the electrode", "about": "These values are gathered from the members' own records, and the series may have further members that aren't given here. A pair of members is compared in the methods that have both. The methods disagree on it if two put it in opposite orders, each by more than any stated margin, and it's otherwise too close to tell if one is within that margin. Signs are counted likewise. A percentage is null where the mean size is within the margin. Agreement between methods doesn't show that they're right.", "quantities": [{"quantity": "1000 over the static permittivity normal to the film", "methods_and_checks": ["DFT in VASP at 0 K, in small ordered cells, from structures that the learned potential PET-MAD proposed. Each functional has its own relaxations. A ferroelectric cell's permittivity is that of one frozen domain. So a dopant or strain that makes it more polar can lower it here, and yet raise it at room temperature, by bringing the Curie point nearer. No such permittivity has a check against measurements. Of the checks against measurements that bear on such cells, r²SCAN+rVV10 passed 1 and missed 4, as the members' records say. It missed the check of changes with doping and alloying. A doped cell is one arrangement in one shape of cell, either of which can decide the sign of a change. Undoped rutile TiO₂ is much too soft here. Its permittivity in r²SCAN+rVV10 is about 270 along a and 440 along c, against a measured 90 and 167 at room temperature, and 115 and 251 at 4 K (Samara and Peercy). So it probably turns polar too readily with strain or dopants. In PBEsol even the stress-free crystal distorts, by its vibration at (½, ½, ¼), which the real one doesn't."], "members": [{"member": "IrO₂", "note": "As the cell repeats, its added Y atoms form endless sheets of sites under 4.7 Å apart. By formal charges, its ions' shifts give a polarisation in µC/cm² of 30.1 in r²SCAN+rVV10, 30.5 in PBEsol and 30.9 in the LDA. Since the film keeps the shear of its dopants' order, lengths in its plane differ by up to 4.5% in r²SCAN+rVV10 from those of an unsheared film on that electrode, whose permittivity could differ by tens of percent. Its own record lists a doubt.", "r²SCAN+rVV10": 21.9, "PBEsol": 19.7, "LDA": 22.7}, {"member": "MoO₂", "note": "As the cell repeats, its added Y atoms form endless sheets of sites under 4.7 Å apart. By formal charges, its ions' shifts give a polarisation in µC/cm² of 10.4 in r²SCAN+rVV10, 10.1 in PBEsol and 9.5 in the LDA. Since the film keeps the shear of its dopants' order, lengths in its plane differ by up to 4.7% in r²SCAN+rVV10 from those of an unsheared film on that electrode, whose permittivity could differ by tens of percent. Its own record lists a doubt.", "r²SCAN+rVV10": 25.1, "PBEsol": 24.3, "LDA": 27.8}, {"member": "RuO₂", "note": "As the cell repeats, its added Y atoms form endless sheets of sites under 4.7 Å apart. By formal charges, its ions' shifts give a polarisation in µC/cm² of 30.3 in r²SCAN+rVV10, 30.9 in PBEsol and 30.8 in the LDA. Since the film keeps the shear of its dopants' order, lengths in its plane differ by up to 4.5% in r²SCAN+rVV10 from those of an unsheared film on that electrode, whose permittivity could differ by tens of percent. Its own record lists a doubt.", "r²SCAN+rVV10": 22.2, "PBEsol": 20.4, "LDA": 22.7}, {"member": "SnO₂", "note": "As the cell repeats, its added Y atoms form endless sheets of sites under 4.7 Å apart. By formal charges, its ions' shifts give a polarisation in µC/cm² of 10.3 in r²SCAN+rVV10, 9.8 in PBEsol and 9.3 in the LDA. Since the film keeps the shear of its dopants' order, lengths in its plane differ by up to 4.5% in r²SCAN+rVV10 from those of an unsheared film on that electrode, whose permittivity could differ by tens of percent. Its own record lists a doubt.", "r²SCAN+rVV10": 25.2, "PBEsol": 24.8, "LDA": 28.2}], "agreement": {"margin": 0.4, "all methods": {"on_each_member's_sign": {"agree": 4, "disagree": 0}, "on_each_pair's_order": {"agree": 4, "disagree": 0, "too_close_to_tell": 2}}, "PBEsol against r²SCAN+rVV10": {"on_each_member's_sign": {"agree": 4, "disagree": 0}, "on_each_pair's_order": {"agree": 4, "disagree": 0, "too_close_to_tell": 2}, "mean_difference": -1.3, "mean_absolute_difference_as_percent_of_the_mean_size": 5.5, "mean_absolute_difference_in_changes_between_members_as_percent_of_their_mean_size": 50.0}, "LDA against r²SCAN+rVV10": {"on_each_member's_sign": {"agree": 4, "disagree": 0}, "on_each_pair's_order": {"agree": 4, "disagree": 0, "too_close_to_tell": 2}, "mean_difference": 1.75, "mean_absolute_difference_as_percent_of_the_mean_size": 7.4, "mean_absolute_difference_in_changes_between_members_as_percent_of_their_mean_size": 73.4}}}, {"quantity": "1000 over the mean static permittivity", "methods_and_checks": ["DFT in VASP at 0 K, in small ordered cells, from structures that the learned potential PET-MAD proposed. Each functional has its own relaxations. A ferroelectric cell's permittivity is that of one frozen domain. So a dopant or strain that makes it more polar can lower it here, and yet raise it at room temperature, by bringing the Curie point nearer. No such permittivity has a check against measurements. Of the checks against measurements that bear on such cells, r²SCAN+rVV10 passed 1 and missed 4, as the members' records say. It missed the check of changes with doping and alloying. A doped cell is one arrangement in one shape of cell, either of which can decide the sign of a change. Undoped rutile TiO₂ is much too soft here. Its permittivity in r²SCAN+rVV10 is about 270 along a and 440 along c, against a measured 90 and 167 at room temperature, and 115 and 251 at 4 K (Samara and Peercy). So it probably turns polar too readily with strain or dopants. In PBEsol even the stress-free crystal distorts, by its vibration at (½, ½, ¼), which the real one doesn't."], "members": [{"member": "IrO₂", "note": "As the cell repeats, its added Y atoms form endless sheets of sites under 4.7 Å apart. By formal charges, its ions' shifts give a polarisation in µC/cm² of 30.1 in r²SCAN+rVV10, 30.5 in PBEsol and 30.9 in the LDA. Since the film keeps the shear of its dopants' order, lengths in its plane differ by up to 4.5% in r²SCAN+rVV10 from those of an unsheared film on that electrode, whose permittivity could differ by tens of percent. Its own record lists a doubt.", "r²SCAN+rVV10": 25.2, "PBEsol": 23.3, "LDA": 26.6}, {"member": "MoO₂", "note": "As the cell repeats, its added Y atoms form endless sheets of sites under 4.7 Å apart. By formal charges, its ions' shifts give a polarisation in µC/cm² of 10.4 in r²SCAN+rVV10, 10.1 in PBEsol and 9.5 in the LDA. Since the film keeps the shear of its dopants' order, lengths in its plane differ by up to 4.7% in r²SCAN+rVV10 from those of an unsheared film on that electrode, whose permittivity could differ by tens of percent. Its own record lists a doubt.", "r²SCAN+rVV10": 29.7, "PBEsol": 29.0, "LDA": 31.5}, {"member": "RuO₂", "note": "As the cell repeats, its added Y atoms form endless sheets of sites under 4.7 Å apart. By formal charges, its ions' shifts give a polarisation in µC/cm² of 30.3 in r²SCAN+rVV10, 30.9 in PBEsol and 30.8 in the LDA. Since the film keeps the shear of its dopants' order, lengths in its plane differ by up to 4.5% in r²SCAN+rVV10 from those of an unsheared film on that electrode, whose permittivity could differ by tens of percent. Its own record lists a doubt.", "r²SCAN+rVV10": 25.6, "PBEsol": 24.4, "LDA": 26.6}, {"member": "SnO₂", "note": "As the cell repeats, its added Y atoms form endless sheets of sites under 4.7 Å apart. By formal charges, its ions' shifts give a polarisation in µC/cm² of 10.3 in r²SCAN+rVV10, 9.8 in PBEsol and 9.3 in the LDA. Since the film keeps the shear of its dopants' order, lengths in its plane differ by up to 4.5% in r²SCAN+rVV10 from those of an unsheared film on that electrode, whose permittivity could differ by tens of percent. Its own record lists a doubt.", "r²SCAN+rVV10": 28.7, "PBEsol": 27.5, "LDA": 30.3}], "agreement": {"margin": 0.4, "all methods": {"on_each_member's_sign": {"agree": 4, "disagree": 0}, "on_each_pair's_order": {"agree": 5, "disagree": 0, "too_close_to_tell": 1}}, "PBEsol against r²SCAN+rVV10": {"on_each_member's_sign": {"agree": 4, "disagree": 0}, "on_each_pair's_order": {"agree": 5, "disagree": 0, "too_close_to_tell": 1}, "mean_difference": -1.25, "mean_absolute_difference_as_percent_of_the_mean_size": 4.6, "mean_absolute_difference_in_changes_between_members_as_percent_of_their_mean_size": 21.7}, "LDA against r²SCAN+rVV10": {"on_each_member's_sign": {"agree": 4, "disagree": 0}, "on_each_pair's_order": {"agree": 5, "disagree": 0, "too_close_to_tell": 1}, "mean_difference": 1.45, "mean_absolute_difference_as_percent_of_the_mean_size": 5.3, "mean_absolute_difference_in_changes_between_members_as_percent_of_their_mean_size": 15.7}}}, {"quantity": "the permittivity between fields of ±1 MV/cm normal to the film", "methods_and_checks": ["DFT in VASP at 0 K, in small ordered cells, from structures that the learned potential PET-MAD proposed. Each functional has its own relaxations. Of the checks against measurements that bear on such cells, r²SCAN+rVV10 passed none and missed 1, as the members' records say. A doped cell is one arrangement in one shape of cell, either of which can decide the sign of a change."], "members": [{"member": "IrO₂", "note": "As the cell repeats, its added Y atoms form endless sheets of sites under 4.7 Å apart. Since the film keeps the shear of its dopants' order, lengths in its plane differ by up to 4.5% in r²SCAN+rVV10 from those of an unsheared film on that electrode, whose permittivity could differ by tens of percent. Its own record lists a doubt.", "r²SCAN+rVV10": 45.7, "PBEsol": 50.5, "LDA": 44.2}, {"member": "MoO₂", "note": "As the cell repeats, its added Y atoms form endless sheets of sites under 4.7 Å apart. Since the film keeps the shear of its dopants' order, lengths in its plane differ by up to 4.7% in r²SCAN+rVV10 from those of an unsheared film on that electrode, whose permittivity could differ by tens of percent. Its own record lists a doubt.", "r²SCAN+rVV10": 39.7, "PBEsol": 41.0, "LDA": 35.8}, {"member": "RuO₂", "note": "As the cell repeats, its added Y atoms form endless sheets of sites under 4.7 Å apart. Since the film keeps the shear of its dopants' order, lengths in its plane differ by up to 4.5% in r²SCAN+rVV10 from those of an unsheared film on that electrode, whose permittivity could differ by tens of percent. Its own record lists a doubt.", "r²SCAN+rVV10": 45.1, "PBEsol": 48.9, "LDA": 44.1}, {"member": "SnO₂", "note": "As the cell repeats, its added Y atoms form endless sheets of sites under 4.7 Å apart. Since the film keeps the shear of its dopants' order, lengths in its plane differ by up to 4.5% in r²SCAN+rVV10 from those of an unsheared film on that electrode, whose permittivity could differ by tens of percent. Its own record lists a doubt.", "r²SCAN+rVV10": 39.5, "PBEsol": 40.1, "LDA": 35.3}], "agreement": {"margin": 1.3, "all methods": {"on_each_member's_sign": {"agree": 4, "disagree": 0}, "on_each_pair's_order": {"agree": 4, "disagree": 0, "too_close_to_tell": 2}}, "PBEsol against r²SCAN+rVV10": {"on_each_member's_sign": {"agree": 4, "disagree": 0}, "on_each_pair's_order": {"agree": 4, "disagree": 0, "too_close_to_tell": 2}, "mean_difference": 2.62, "mean_absolute_difference_as_percent_of_the_mean_size": 6.2, "mean_absolute_difference_in_changes_between_members_as_percent_of_their_mean_size": 62.9}, "LDA against r²SCAN+rVV10": {"on_each_member's_sign": {"agree": 4, "disagree": 0}, "on_each_pair's_order": {"agree": 4, "disagree": 0, "too_close_to_tell": 2}, "mean_difference": -2.65, "mean_absolute_difference_as_percent_of_the_mean_size": 6.2, "mean_absolute_difference_in_changes_between_members_as_percent_of_their_mean_size": 50.0}}}, {"quantity": "the gap, in eV", "methods_and_checks": ["DFT in VASP at 0 K, in small ordered cells, from structures that the learned potential PET-MAD proposed. Each functional has its own relaxations, but for the hybrids and any G₀W₀, which are on the r²SCAN+rVV10 structures. Of the checks against measurements that bear on such cells, HSE06 passed 1 and missed none, as the members' records say. A doped cell is one arrangement in one shape of cell, either of which can decide the sign of a change."], "members": [{"member": "IrO₂", "note": "As the cell repeats, its added Y atoms form endless sheets of sites under 4.7 Å apart. Since the film keeps the shear of its dopants' order, lengths in its plane differ by up to 4.5% in r²SCAN+rVV10 from those of an unsheared film on that electrode, whose permittivity could differ by tens of percent. Its own record lists a doubt.", "r²SCAN+rVV10": 3.02, "PBEsol": 2.64, "LDA": 2.61, "HSE06": 4.24, "dielectric-dependent hybrid": 4.25}, {"member": "MoO₂", "note": "As the cell repeats, its added Y atoms form endless sheets of sites under 4.7 Å apart. Since the film keeps the shear of its dopants' order, lengths in its plane differ by up to 4.7% in r²SCAN+rVV10 from those of an unsheared film on that electrode, whose permittivity could differ by tens of percent. Its own record lists a doubt.", "r²SCAN+rVV10": 2.97, "PBEsol": 2.59, "LDA": 2.56, "HSE06": 4.19, "dielectric-dependent hybrid": 4.29}, {"member": "RuO₂", "note": "As the cell repeats, its added Y atoms form endless sheets of sites under 4.7 Å apart. Since the film keeps the shear of its dopants' order, lengths in its plane differ by up to 4.5% in r²SCAN+rVV10 from those of an unsheared film on that electrode, whose permittivity could differ by tens of percent. Its own record lists a doubt.", "r²SCAN+rVV10": 3.0, "PBEsol": 2.62, "LDA": 2.58, "HSE06": 4.21, "dielectric-dependent hybrid": 4.22}, {"member": "SnO₂", "note": "As the cell repeats, its added Y atoms form endless sheets of sites under 4.7 Å apart. Since the film keeps the shear of its dopants' order, lengths in its plane differ by up to 4.5% in r²SCAN+rVV10 from those of an unsheared film on that electrode, whose permittivity could differ by tens of percent. Its own record lists a doubt.", "r²SCAN+rVV10": 2.95, "PBEsol": 2.55, "LDA": 2.52, "HSE06": 4.16, "dielectric-dependent hybrid": 4.24}], "agreement": {"margin": 0.02, "all methods": {"on_each_member's_sign": {"agree": 4, "disagree": 0}, "on_each_pair's_order": {"agree": 0, "disagree": 2, "too_close_to_tell": 4}}, "PBEsol against r²SCAN+rVV10": {"on_each_member's_sign": {"agree": 4, "disagree": 0}, "on_each_pair's_order": {"agree": 4, "disagree": 0, "too_close_to_tell": 2}, "mean_difference": -0.385, "mean_absolute_difference_as_percent_of_the_mean_size": 12.9, "mean_absolute_difference_in_changes_between_members_as_percent_of_their_mean_size": 25.0}, "LDA against r²SCAN+rVV10": {"on_each_member's_sign": {"agree": 4, "disagree": 0}, "on_each_pair's_order": {"agree": 3, "disagree": 0, "too_close_to_tell": 3}, "mean_difference": -0.418, "mean_absolute_difference_as_percent_of_the_mean_size": 14.0, "mean_absolute_difference_in_changes_between_members_as_percent_of_their_mean_size": 29.2}, "HSE06 against r²SCAN+rVV10": {"on_each_member's_sign": {"agree": 4, "disagree": 0}, "on_each_pair's_order": {"agree": 3, "disagree": 0, "too_close_to_tell": 3}, "mean_difference": 1.22, "mean_absolute_difference_as_percent_of_the_mean_size": 40.7, "mean_absolute_difference_in_changes_between_members_as_percent_of_their_mean_size": 16.7}, "dielectric-dependent hybrid against r²SCAN+rVV10": {"on_each_member's_sign": {"agree": 4, "disagree": 0}, "on_each_pair's_order": {"agree": 0, "disagree": 2, "too_close_to_tell": 4}, "mean_difference": 1.26, "mean_absolute_difference_as_percent_of_the_mean_size": 42.4, "mean_absolute_difference_in_changes_between_members_as_percent_of_their_mean_size": 150.0}}}]}